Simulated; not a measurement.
{"series": "H replaced by Br, on 4H-SiC(0001), with one H on each top Si atom", "what_changes": "the coverage", "about": "These values are gathered from the members' own records, and the series may have further members that aren't given here. A pair of members is compared in the methods that have both. The methods disagree on it if two put it in opposite orders, each by more than any stated margin, and it's otherwise too close to tell if one is within that margin. Signs are counted likewise. A percentage is null where the mean size is within the margin. Agreement between methods doesn't show that they're right.", "quantities": [{"quantity": "the mean energy of H(surface) + HBr(g) → Br(surface) + H₂(g), in eV", "methods_and_checks": ["r²SCAN+rVV10, on the lowest structures that a search on learned potentials and DFT's relaxations found. A mean or a change counts from the starting surface. RPBE, rev-vdW-DF2 and HSE06 are single points on the r²SCAN+rVV10 structures and lattice, and of those only rev-vdW-DF2 has dispersion. The cell keeps the untreated lattice, so a modified layer can be strained. Energies have no zero-point, thermal or spin–orbit terms, and none is a barrier. Against measurements, r²SCAN+rVV10 overbound atoms on metals by a mean 12% of their bonds (28% for halogens), where RPBE erred by 5%, and its shifts of levels were off by 38%. Both missed our marks. No binding energy was checked on a semiconductor."], "members": [{"member": "1.0 per nm², or 1/12 for each (1×1) cell of the unreconstructed face", "note": "The added atoms lie on the surface, and break none of its back bonds.", "r²SCAN+rVV10": -0.96, "RPBE": -0.56, "rev-vdW-DF2": -0.92, "HSE06": -0.69}, {"member": "3.1 per nm², or 1/4 for each (1×1) cell of the unreconstructed face", "note": "The added atoms lie on the surface, and break none of its back bonds.", "r²SCAN+rVV10": -0.95, "RPBE": -0.54, "rev-vdW-DF2": -0.91, "HSE06": -0.68}, {"member": "6.1 per nm², or 1/2 for each (1×1) cell of the unreconstructed face", "note": "The added atoms lie on the surface, and break none of its back bonds.", "r²SCAN+rVV10": -0.74, "RPBE": -0.29, "rev-vdW-DF2": -0.71, "HSE06": -0.45}, {"member": "9.2 per nm², or 3/4 for each (1×1) cell of the unreconstructed face", "note": "Back bonds broken in the cell, besides those of the atoms that were exchanged: 12. Added atoms that lie beneath a neighbour: 0. Atoms other than H, N, O, S and halogens that lie over 1.2 Å from the starting places that they best match: 12 Si (up to 1.8 Å). With so many moved, another matching of the atoms could give far fewer broken and new bonds. New bonds among the surface's own atoms: 12 C–Si. Its top plane has slid as a whole into another stacking, which counts as broken and new bonds.", "r²SCAN+rVV10": -0.33, "RPBE": 0.18, "rev-vdW-DF2": -0.31, "HSE06": -0.03}, {"member": "12.2 per nm², or 1 for each (1×1) cell of the unreconstructed face", "note": "Back bonds broken in the cell, besides those of the atoms that were exchanged: 12. Added atoms that lie beneath a neighbour: 0. Atoms other than H, N, O, S and halogens that lie over 1.2 Å from the starting places that they best match: 12 Si (up to 1.8 Å). With so many moved, another matching of the atoms could give far fewer broken and new bonds. New bonds among the surface's own atoms: 12 C–Si. Its top plane has slid as a whole into another stacking, which counts as broken and new bonds. A structure with no broken back bond, and no added atom beneath a neighbour, is within 0.01 eV for each added atom, which is too near to rank.", "r²SCAN+rVV10": 0.12, "RPBE": 0.68, "rev-vdW-DF2": 0.14, "HSE06": 0.41}], "agreement": {"margin": 0.03, "all methods": {"on_each_member's_sign": {"agree": 4, "disagree": 1}, "on_each_pair's_order": {"agree": 9, "disagree": 0, "too_close_to_tell": 1}}, "RPBE against r²SCAN+rVV10": {"on_each_member's_sign": {"agree": 4, "disagree": 1}, "on_each_pair's_order": {"agree": 9, "disagree": 0, "too_close_to_tell": 1}, "mean_difference": 0.466, "mean_absolute_difference_as_percent_of_the_mean_size": 75.2, "mean_absolute_difference_in_changes_between_members_as_percent_of_their_mean_size": 15.1}, "rev-vdW-DF2 against r²SCAN+rVV10": {"on_each_member's_sign": {"agree": 5, "disagree": 0}, "on_each_pair's_order": {"agree": 9, "disagree": 0, "too_close_to_tell": 1}, "mean_difference": 0.03, "mean_absolute_difference_as_percent_of_the_mean_size": 4.8, "mean_absolute_difference_in_changes_between_members_as_percent_of_their_mean_size": 2.2}, "HSE06 against r²SCAN+rVV10": {"on_each_member's_sign": {"agree": 4, "disagree": 0, "too_close_to_tell": 1}, "on_each_pair's_order": {"agree": 9, "disagree": 0, "too_close_to_tell": 1}, "mean_difference": 0.284, "mean_absolute_difference_as_percent_of_the_mean_size": 45.8, "mean_absolute_difference_in_changes_between_members_as_percent_of_their_mean_size": 2.9}}}, {"quantity": "the rise of the vacuum level over the slab's inside, in eV", "methods_and_checks": [{"for": ["1.0 per nm², or 1/12 for each (1×1) cell of the unreconstructed face", "3.1 per nm², or 1/4 for each (1×1) cell of the unreconstructed face", "6.1 per nm², or 1/2 for each (1×1) cell of the unreconstructed face"], "about": "r²SCAN+rVV10, on the lowest structures that a search on learned potentials and DFT's relaxations found. A mean or a change counts from the starting surface. RPBE, rev-vdW-DF2 and HSE06 are single points on the r²SCAN+rVV10 structures and lattice, and of those only rev-vdW-DF2 has dispersion. The cell keeps the untreated lattice, so a modified layer can be strained. Energies have no zero-point, thermal or spin–orbit terms, and none is a barrier. Against measurements, r²SCAN+rVV10 overbound atoms on metals by a mean 12% of their bonds (28% for halogens), where RPBE erred by 5%, and its shifts of levels were off by 38%. Both missed our marks. No binding energy was checked on a semiconductor."}, {"for": ["9.2 per nm², or 3/4 for each (1×1) cell of the unreconstructed face", "12.2 per nm², or 1 for each (1×1) cell of the unreconstructed face"], "about": "r²SCAN+rVV10, on the lowest structures that a search on learned potentials and DFT's relaxations found. A mean or a change counts from the starting surface. RPBE, rev-vdW-DF2 and HSE06 are single points on the r²SCAN+rVV10 structures and lattice, and of those only rev-vdW-DF2 has dispersion. The cell keeps the untreated lattice, so a modified layer can be strained. Energies have no zero-point, thermal or spin–orbit terms, and none is a barrier. Against measurements, r²SCAN+rVV10 overbound atoms on metals by a mean 12% of their bonds (28% for halogens), where RPBE erred by 5%, and its shifts of levels were off by 38%. Both missed our marks. No binding energy was checked on a semiconductor. A rebuilt layer's shift of levels depends on the structure that its search ended in, which all the methods share. In 76 such layers a second search moved it by a mean 22% (0.24 eV) in r²SCAN+rVV10, and by up to 2 eV, with a change of sign. It moved 78 plain overlayers' shifts by a mean 4%, and seven of those by 0.05 to 0.5 eV."}], "members": [{"member": "1.0 per nm², or 1/12 for each (1×1) cell of the unreconstructed face", "r²SCAN+rVV10": 0.15, "RPBE": 0.13, "rev-vdW-DF2": 0.13, "HSE06": 0.16}, {"member": "3.1 per nm², or 1/4 for each (1×1) cell of the unreconstructed face", "r²SCAN+rVV10": 0.36, "RPBE": 0.31, "rev-vdW-DF2": 0.31, "HSE06": 0.4}, {"member": "6.1 per nm², or 1/2 for each (1×1) cell of the unreconstructed face", "r²SCAN+rVV10": 0.48, "RPBE": 0.39, "rev-vdW-DF2": 0.41, "HSE06": 0.53}, {"member": "9.2 per nm², or 3/4 for each (1×1) cell of the unreconstructed face", "r²SCAN+rVV10": 0.31, "RPBE": 0.19, "rev-vdW-DF2": 0.24, "HSE06": 0.37}, {"member": "12.2 per nm², or 1 for each (1×1) cell of the unreconstructed face", "r²SCAN+rVV10": 0.25, "RPBE": -0.06, "rev-vdW-DF2": 0.03, "HSE06": 0.3}], "agreement": {"margin": 0.03, "all methods": {"on_each_member's_sign": {"agree": 4, "disagree": 1}, "on_each_pair's_order": {"agree": 8, "disagree": 1, "too_close_to_tell": 1}}, "RPBE against r²SCAN+rVV10": {"on_each_member's_sign": {"agree": 4, "disagree": 1}, "on_each_pair's_order": {"agree": 9, "disagree": 1}, "mean_difference": -0.118, "mean_absolute_difference_as_percent_of_the_mean_size": 38.1, "mean_absolute_difference_in_changes_between_members_as_percent_of_their_mean_size": 84.4}, "rev-vdW-DF2 against r²SCAN+rVV10": {"on_each_member's_sign": {"agree": 4, "disagree": 0, "too_close_to_tell": 1}, "on_each_pair's_order": {"agree": 9, "disagree": 1}, "mean_difference": -0.086, "mean_absolute_difference_as_percent_of_the_mean_size": 27.7, "mean_absolute_difference_in_changes_between_members_as_percent_of_their_mean_size": 54.5}, "HSE06 against r²SCAN+rVV10": {"on_each_member's_sign": {"agree": 5, "disagree": 0}, "on_each_pair's_order": {"agree": 9, "disagree": 0, "too_close_to_tell": 1}, "mean_difference": 0.042, "mean_absolute_difference_as_percent_of_the_mean_size": 13.5, "mean_absolute_difference_in_changes_between_members_as_percent_of_their_mean_size": 14.3}}}, {"quantity": "the energy to take off SiBr(g), in eV", "methods_and_checks": ["r²SCAN+rVV10. Each value is one local removal from the lowest structure that a search found, with ligands from within 5 Å. What stays behind was only relaxed, so a value is an upper bound, and can jump by several eV between members with the atom that was within reach and how well its hole heals. All the methods share those structures, so their agreement doesn't make such a jump a trend in etching. None has been checked against a measurement. RPBE, rev-vdW-DF2 and HSE06 are single points on the r²SCAN+rVV10 structures and lattice, and of those only rev-vdW-DF2 has dispersion. The cell keeps the untreated lattice, so a modified layer can be strained. Energies have no zero-point, thermal or spin–orbit terms, and none is a barrier."], "members": [{"member": "1.0 per nm², or 1/12 for each (1×1) cell of the unreconstructed face", "note": "Bonds cut: 3 C–Si, 1 Si–H and 1 Si–Br. It had none of its 1 ligand, and took 1 from other atoms.", "r²SCAN+rVV10": 8.39, "RPBE": 6.98, "rev-vdW-DF2": 8.01, "HSE06": 8.01}, {"member": "3.1 per nm², or 1/4 for each (1×1) cell of the unreconstructed face", "note": "Bonds cut: 3 C–Si, 1 Si–H and 1 Si–Br. It had none of its 1 ligand, and took 1 from other atoms.", "r²SCAN+rVV10": 8.33, "RPBE": 6.83, "rev-vdW-DF2": 7.95, "HSE06": 7.91}, {"member": "6.1 per nm², or 1/2 for each (1×1) cell of the unreconstructed face", "note": "Bonds cut: 3 C–Si, 1 Si–H and 1 Si–Br. It had none of its 1 ligand, and took 1 from other atoms.", "r²SCAN+rVV10": 7.7, "RPBE": 6.01, "rev-vdW-DF2": 7.34, "HSE06": 7.21}, {"member": "9.2 per nm², or 3/4 for each (1×1) cell of the unreconstructed face", "note": "Bonds cut: 3 C–Si, 1 Si–H and 1 Si–Br. It had none of its 1 ligand, and took 1 from other atoms.", "r²SCAN+rVV10": 5.32, "RPBE": 3.36, "rev-vdW-DF2": 4.94, "HSE06": 4.96}, {"member": "12.2 per nm², or 1 for each (1×1) cell of the unreconstructed face", "note": "Bonds cut: 3 C–Si. It had 1 of its 1 ligand already. Its own record lists a doubt.", "r²SCAN+rVV10": 6.07, "RPBE": 3.89, "rev-vdW-DF2": 5.5, "HSE06": 6.15}], "agreement": {"margin": 0.03, "all methods": {"on_each_member's_sign": {"agree": 5, "disagree": 0}, "on_each_pair's_order": {"agree": 10, "disagree": 0}}, "RPBE against r²SCAN+rVV10": {"on_each_member's_sign": {"agree": 5, "disagree": 0}, "on_each_pair's_order": {"agree": 10, "disagree": 0}, "mean_difference": -1.75, "mean_absolute_difference_as_percent_of_the_mean_size": 24.4, "mean_absolute_difference_in_changes_between_members_as_percent_of_their_mean_size": 23.8}, "rev-vdW-DF2 against r²SCAN+rVV10": {"on_each_member's_sign": {"agree": 5, "disagree": 0}, "on_each_pair's_order": {"agree": 10, "disagree": 0}, "mean_difference": -0.414, "mean_absolute_difference_as_percent_of_the_mean_size": 5.8, "mean_absolute_difference_in_changes_between_members_as_percent_of_their_mean_size": 5.0}, "HSE06 against r²SCAN+rVV10": {"on_each_member's_sign": {"agree": 5, "disagree": 0}, "on_each_pair's_order": {"agree": 10, "disagree": 0}, "mean_difference": -0.314, "mean_absolute_difference_as_percent_of_the_mean_size": 4.8, "mean_absolute_difference_in_changes_between_members_as_percent_of_their_mean_size": 14.3}}}, {"quantity": "the mean energy of H(surface) + HBr(g) → Br(surface) + H₂(g), with the RPA, in eV", "methods_and_checks": ["r²SCAN+rVV10, as for the other mean energy. The RPA is exact exchange and the random-phase approximation's correlation on PBEsol's orbitals, in the DFT code, as single points without spin on the r²SCAN+rVV10 structures, and rSE adds renormalised single excitations. The slabs have one shifted k-point, or 2×2 where that needed a large correction, and 10 Å or more of vacuum, and the response a cutoff of 200 eV, with the DFT code's own corrections for the mesh and that cutoff. A 2×2 mesh moved three such energies by at most 2%, and six with large corrections by 1 to 22% (about 0.02 eV at most). 400 eV moved three on Si(100) by about 1%. These values haven't been checked against measurements."], "members": [{"member": "1.0 per nm², or 1/12 for each (1×1) cell of the unreconstructed face", "r²SCAN+rVV10": -0.96, "RPA": -0.93, "RPA+rSE": -1.0}, {"member": "3.1 per nm², or 1/4 for each (1×1) cell of the unreconstructed face", "r²SCAN+rVV10": -0.95, "RPA": -0.92, "RPA+rSE": -1.0}, {"member": "6.1 per nm², or 1/2 for each (1×1) cell of the unreconstructed face", "r²SCAN+rVV10": -0.74, "RPA": -0.72, "RPA+rSE": -0.81}, {"member": "9.2 per nm², or 3/4 for each (1×1) cell of the unreconstructed face", "r²SCAN+rVV10": -0.33, "RPA": -0.35, "RPA+rSE": -0.44}], "agreement": {"margin": 0.03, "all methods": {"on_each_member's_sign": {"agree": 4, "disagree": 0}, "on_each_pair's_order": {"agree": 5, "disagree": 0, "too_close_to_tell": 1}}, "RPA against r²SCAN+rVV10": {"on_each_member's_sign": {"agree": 4, "disagree": 0}, "on_each_pair's_order": {"agree": 5, "disagree": 0, "too_close_to_tell": 1}, "mean_difference": 0.015, "mean_absolute_difference_as_percent_of_the_mean_size": 3.4, "mean_absolute_difference_in_changes_between_members_as_percent_of_their_mean_size": 7.6}, "RPA+rSE against r²SCAN+rVV10": {"on_each_member's_sign": {"agree": 4, "disagree": 0}, "on_each_pair's_order": {"agree": 5, "disagree": 0, "too_close_to_tell": 1}, "mean_difference": -0.0675, "mean_absolute_difference_as_percent_of_the_mean_size": 9.1, "mean_absolute_difference_in_changes_between_members_as_percent_of_their_mean_size": 11.0}}}, {"quantity": "the energy to take off SiBr₄(g), in eV", "methods_and_checks": ["r²SCAN+rVV10. Each value is one local removal from the lowest structure that a search found, with ligands from within 5 Å. What stays behind was only relaxed, so a value is an upper bound, and can jump by several eV between members with the atom that was within reach and how well its hole heals. All the methods share those structures, so their agreement doesn't make such a jump a trend in etching. None has been checked against a measurement. RPBE, rev-vdW-DF2 and HSE06 are single points on the r²SCAN+rVV10 structures and lattice, and of those only rev-vdW-DF2 has dispersion. The cell keeps the untreated lattice, so a modified layer can be strained. Energies have no zero-point, thermal or spin–orbit terms, and none is a barrier."], "members": [{"member": "6.1 per nm², or 1/2 for each (1×1) cell of the unreconstructed face", "note": "Bonds cut: 3 C–Si, 1 Si–H and 4 Si–Br. It had none of its 4 ligands, and took 4 from other atoms.", "r²SCAN+rVV10": 8.75, "RPBE": 6.03, "rev-vdW-DF2": 8.48, "HSE06": 7.74}, {"member": "9.2 per nm², or 3/4 for each (1×1) cell of the unreconstructed face", "note": "Bonds cut: 3 Si–Br and 3 C–Si. It had 1 of its 4 ligands, and took 3 from other atoms.", "r²SCAN+rVV10": 4.6, "RPBE": 0.99, "rev-vdW-DF2": 4.17, "HSE06": 3.55}, {"member": "12.2 per nm², or 1 for each (1×1) cell of the unreconstructed face", "note": "Bonds cut: 3 Si–Br and 3 C–Si. It had 1 of its 4 ligands, and took 3 from other atoms.", "r²SCAN+rVV10": -0.02, "RPBE": -4.24, "rev-vdW-DF2": -0.54, "HSE06": -0.91}], "agreement": {"margin": 0.03, "all methods": {"on_each_member's_sign": {"agree": 2, "disagree": 0, "too_close_to_tell": 1}, "on_each_pair's_order": {"agree": 3, "disagree": 0}}, "RPBE against r²SCAN+rVV10": {"on_each_member's_sign": {"agree": 2, "disagree": 0, "too_close_to_tell": 1}, "on_each_pair's_order": {"agree": 3, "disagree": 0}, "mean_difference": -3.52, "mean_absolute_difference_as_percent_of_the_mean_size": 78.9, "mean_absolute_difference_in_changes_between_members_as_percent_of_their_mean_size": 17.1}, "rev-vdW-DF2 against r²SCAN+rVV10": {"on_each_member's_sign": {"agree": 2, "disagree": 0, "too_close_to_tell": 1}, "on_each_pair's_order": {"agree": 3, "disagree": 0}, "mean_difference": -0.407, "mean_absolute_difference_as_percent_of_the_mean_size": 9.1, "mean_absolute_difference_in_changes_between_members_as_percent_of_their_mean_size": 2.9}, "HSE06 against r²SCAN+rVV10": {"on_each_member's_sign": {"agree": 2, "disagree": 0, "too_close_to_tell": 1}, "on_each_pair's_order": {"agree": 3, "disagree": 0}, "mean_difference": -0.983, "mean_absolute_difference_as_percent_of_the_mean_size": 22.1, "mean_absolute_difference_in_changes_between_members_as_percent_of_their_mean_size": 1.8}}}, {"quantity": "the energy to take off CBr₄(g), in eV", "methods_and_checks": ["r²SCAN+rVV10. Each value is one local removal from the lowest structure that a search found, with ligands from within 5 Å. What stays behind was only relaxed, so a value is an upper bound, and can jump by several eV between members with the atom that was within reach and how well its hole heals. All the methods share those structures, so their agreement doesn't make such a jump a trend in etching. None has been checked against a measurement. RPBE, rev-vdW-DF2 and HSE06 are single points on the r²SCAN+rVV10 structures and lattice, and of those only rev-vdW-DF2 has dispersion. The cell keeps the untreated lattice, so a modified layer can be strained. Energies have no zero-point, thermal or spin–orbit terms, and none is a barrier."], "members": [{"member": "6.1 per nm², or 1/2 for each (1×1) cell of the unreconstructed face", "note": "Bonds cut: 4 C–Si and 4 Si–Br. It had none of its 4 ligands, and took 4 from other atoms.", "r²SCAN+rVV10": 14.72, "RPBE": 11.35, "rev-vdW-DF2": 13.66, "HSE06": 13.66}, {"member": "9.2 per nm², or 3/4 for each (1×1) cell of the unreconstructed face", "note": "Bonds cut: 4 Si–Br and 4 C–Si. It had none of its 4 ligands, and took 4 from other atoms.", "r²SCAN+rVV10": 9.95, "RPBE": 6.02, "rev-vdW-DF2": 8.9, "HSE06": 8.91}, {"member": "12.2 per nm², or 1 for each (1×1) cell of the unreconstructed face", "note": "Bonds cut: 4 Si–Br and 4 C–Si. It had none of its 4 ligands, and took 4 from other atoms.", "r²SCAN+rVV10": 5.33, "RPBE": 0.68, "rev-vdW-DF2": 4.16, "HSE06": 4.36}], "agreement": {"margin": 0.03, "all methods": {"on_each_member's_sign": {"agree": 3, "disagree": 0}, "on_each_pair's_order": {"agree": 3, "disagree": 0}}, "RPBE against r²SCAN+rVV10": {"on_each_member's_sign": {"agree": 3, "disagree": 0}, "on_each_pair's_order": {"agree": 3, "disagree": 0}, "mean_difference": -3.98, "mean_absolute_difference_as_percent_of_the_mean_size": 39.8, "mean_absolute_difference_in_changes_between_members_as_percent_of_their_mean_size": 13.6}, "rev-vdW-DF2 against r²SCAN+rVV10": {"on_each_member's_sign": {"agree": 3, "disagree": 0}, "on_each_pair's_order": {"agree": 3, "disagree": 0}, "mean_difference": -1.09, "mean_absolute_difference_as_percent_of_the_mean_size": 10.9, "mean_absolute_difference_in_changes_between_members_as_percent_of_their_mean_size": 1.3}, "HSE06 against r²SCAN+rVV10": {"on_each_member's_sign": {"agree": 3, "disagree": 0}, "on_each_pair's_order": {"agree": 3, "disagree": 0}, "mean_difference": -1.02, "mean_absolute_difference_as_percent_of_the_mean_size": 10.2, "mean_absolute_difference_in_changes_between_members_as_percent_of_their_mean_size": 1.0}}}]}